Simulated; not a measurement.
{"formula": "Fe2ScF9", "space_group": "P-3m1", "property": "electric field gradients and quadrupole couplings", "method": {"name": "r²SCAN+U (U = 2.5 eV on Fe)", "program": "dft", "known_error": "In our tests on 74 crystals, none a known magnet or with a U, 83 quadrupole couplings lay typically 10% from the measured ones, but small ones can be far off, and in four salts with nearly degenerate d orbitals Fe's Mössbauer splittings were mostly 1.6 to 3 times too large."}, "notes": ["The gradients are for atoms at rest. Vzz is the tensor's principal value of largest size. A coupling is the size of eQVzz/h, for the isotope's tabulated quadrupole moment Q (Stone, IAEA, INDC(NDS)-0833, 2021). A site's number counts its element's sites in the structure's order.", "The gradients are those of the magnetic state, whose order, uneven filling of the orbitals or slight distortion can give a site a gradient or an asymmetry that the structure's symmetry forbids. Where it makes a site's atoms differ, the largest is given. An NQR line leaves out the hyperfine field of that order, which would split it.", "The remaining notes are on the crystal's structure and ground state.", "In our tests on five chlorides and bromides, the gap in r²SCAN with a U was up to 1.5 eV too narrow. We have tested no fluoride, whose gap may be several eV too narrow.", "r²SCAN+U can choose the wrong magnetic order, or give one to a crystal that really has none."], "structure": {"cell": {"a": 5.535, "c": 6.786}, "sites": [["Fe", "2d", "1/3", "2/3", 0.3394], ["Sc", "1a", 0, 0, 0], ["F", "3f", 0.5, 0, 0.5], ["F", "6i", 0.1702, 0.8298, 0.1729]], "relaxed_in": "r²SCAN+U (U = 2.5 eV on Fe)", "starting_structure": "a calculated one, made by putting other elements into a structure from the Materials Project or the Crystallography Open Database and relaxing it with the learned potential PET-OMat"}, "values": {"sites": {"Fe": {"Vzz_1e21_V_per_m2": 0.181, "asymmetry": 0.0}, "Sc": {"Vzz_1e21_V_per_m2": -0.38, "asymmetry": 0.0, "Vzz_axis": "along c", "isotope": "45Sc", "quadrupole_coupling_size_MHz": 2.02, "highest_NQR_line_MHz": 0.434}, "F1": {"Vzz_1e21_V_per_m2": 12.8, "asymmetry": 0.0}, "F2": {"Vzz_1e21_V_per_m2": 9.22, "asymmetry": 0.0}}}, "ground_state": {"method": "r²SCAN+U", "program": "dft", "energy_above_hull_meV_per_atom": 12, "magnetic_order": "antiferromagnetic"}, "run_times": {"this_property": ["r²SCAN+U single point with electric field gradients (12 atoms, 288 k-points, spin-polarised): 47 s on 4 vCPUs (AMD EPYC)."]}}